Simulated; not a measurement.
{"formula": "Na2AlCrO4", "space_group": "P2/m", "property": "relaxed structure and formation energy", "method": {"name": "r²SCAN+U (U = 1 eV on Cr)", "program": "dft", "known_error": "On oxides and halides with a U in our tests, it missed measured formation enthalpies by 0.03 eV per atom and volumes by 1% on average. Its competing phases and elements may have used any of our builds. Put on one zero, their energies agreed within 0.13 meV per atom in nine of ten, but about one magnetic run in fifty ended in another state."}, "notes": ["A learned potential took the relaxation's first steps, and DFT finished it. No distortion of lower symmetry was looked for, except any that an order of spins or orbitals brings, so the crystal may be unstable against one.", "The hull is built from a list of measured and predicted phases of these elements, in the same method. Most of those were relaxed by a learned potential and then loosely by DFT, which in a few left the potential's cell as it was.", "The energies of the metals with a U, and of O₂, F₂ and Cl₂, each have a shift that is fitted to measured formation enthalpies.", "A label such as Na1 counts that element's sites, in the structure's order.", "The formation energy is relative to bcc Na, fcc Al, Cr's fitted energy and O₂'s fitted energy.", "Our list of phases has no other structure of this formula, so none was compared.", "Its gap is called direct or indirect in the zone of the magnetic cell, which is twice as large as the crystal's primitive cell and folds its bands.", "In our tests on oxides, the gap in r²SCAN with a U missed measured ones by 0.5 eV on average, and was about as often too wide as too narrow.", "r²SCAN+U can choose the wrong magnetic order, or give one to a crystal that really has none."], "structure": {"cell": {"a": 5.085, "b": 2.914, "c": 5.545, "beta": 107.58}, "sites": [["Na", "1a", 0, 0, 0], ["Na", "1e", 0.5, 0.5, 0], ["Al", "1f", 0, 0.5, 0.5], ["Cr", "1g", 0.5, 0, 0.5], ["O", "2m", 0.2219, 0, 0.6923], ["O", "2n", 0.2569, 0.5, 0.3047]], "relaxed_in": "r²SCAN+U (U = 1 eV on Cr)", "before_relaxation": {"source": "a calculated one from the Alexandria database", "space_group": "P2/m", "cell": {"a": 5.154, "b": 2.972, "c": 5.629, "beta": 107.65}, "sites": [["Na", "1a", 0, 0, 0], ["Na", "1e", 0.5, 0.5, 0], ["Al", "1f", 0, 0.5, 0.5], ["Cr", "1g", 0.5, 0, 0.5], ["O", "2m", 0.2208, 0, 0.6922], ["O", "2n", 0.2566, 0.5, 0.3064]]}}, "values": {"formation_energy_eV_per_atom": -2.562, "energy_above_hull_meV_per_atom": 18, "band_gap_eV": 3.65, "gap_is_direct": false, "least_direct_gap_eV": 3.79, "density_g_per_cm3": 4.01, "volume_Å3_per_atom": 9.79, "magnetic_order": "antiferromagnetic", "kind_of_order_is_decided_in_this_method": true, "net_moment_μB_per_formula_unit": 0.0, "dimensions_of_bonding": 3, "is_polar": false, "nearest_neighbours_Å": {"Al–O": 1.93, "Cr–O": 2.0, "Na–O": 2.31}, "neighbours": {"Na1": "6 O at 2.31 Å [NaO₆ octahedron, angles 76 to 104°]", "Na2": "6 O (4 at 2.36 and 2 at 2.38 Å) [NaO₆ octahedron, angles 76 to 104°]", "Al": "6 O (2 at 1.93 and 4 at 1.95 Å) [AlO₆ octahedron, angles 83 to 97°]", "Cr": "6 O (4 at 2.00 and 2 at 2.01 Å) [CrO₆ octahedron, angles 82 to 98°]", "O1": "2 Al at 1.95 Å, 1 Cr at 2.01 Å and 3 Na (1 at 2.31 and 2 at 2.36 Å)", "O2": "1 Al at 1.93 Å, 2 Cr at 2.00 Å and 3 Na (2 at 2.31 and 1 at 2.38 Å)"}, "shortest_distances_of_other_pairs_Å": {"Na–Na": 2.91, "Al–Al": 2.91, "Cr–Cr": 2.91, "Al–Cr": 2.93, "Na–Al": 3.13, "Na–Cr": 3.13}, "lowest_mixture_of_other_formulas": [{"formula": "NaAlO2", "space_group": "Pna2_1", "share_of_atoms": 0.5, "formation_energy_eV_per_atom": -2.888, "structure_is_from": "the Materials Project"}, {"formula": "NaCrO2", "space_group": "R-3m", "share_of_atoms": 0.5, "formation_energy_eV_per_atom": -2.273, "structure_is_from": "the Materials Project"}], "energy_above_that_mixture_meV_per_atom": 18}, "notes_on_the_results": {"notes": ["Through its 6 O, Na1 shares edges with 6 Na, 4 Al and 2 Cr, and corners with 6 Cr. Through its 6 O, Na2 shares edges with 6 Na, 2 Al and 4 Cr, and corners with 6 Al. Through its 6 O, Al shares edges with 6 Na, 2 Al and 4 Cr, and corners with 6 Na. Through its 6 O, Cr shares edges with 6 Na, 4 Al and 2 Cr, and corners with 6 Na.", "Occupations of the d shells' natural orbitals, out of 1 for each spin, with U = 1 eV on Cr: Cr, majority 0.99 × 2, 0.98, 0.31 × 2 and minority 0.25, 0.24, 0.10, 0.09, 0.08."]}, "run_times": {"relaxation_and_ground_state": ["The learned potential PET-OMat, first guess at the structure, which DFT may not use (8 atoms): 9 s on 4 vCPUs (AMD EPYC).", "r²SCAN+U single point, 19 runs: from 3 s (8 atoms, 80 k-points, spin-polarised, light settings) to 19 s (32 atoms, 24 k-points, spin-polarised, light settings) on 4 vCPUs, summing to 3.0 min.", "r²SCAN+U single point (16 atoms, 240 k-points, spin-polarised): 27 s on 16 vCPUs (Intel Xeon).", "r²SCAN+U relaxation, 2 runs (spin-polarised, 6 steps): 5 s (8 atoms, 120 k-points) and 9 s (16 atoms, 60 k-points) on 16 vCPUs.", "r²SCAN+U single point with band energies, 3 runs (16 atoms, 240 k-points, spin-polarised): from 5 s (bands at 10 k-points) to 9 s (bands at 127 k-points) on 16 vCPUs (AMD EPYC), summing to 20 s.", "Together these used 29 vCPU-minutes."]}}